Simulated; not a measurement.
{"formula": "HgZn(AsO4)(OH)", "space_group": "Pnma", "property": "elastic stiffness", "method": {"name": "r²SCAN, from the stresses under strains of about 1% with the atoms relaxed, at 0 K", "program": "dft", "known_error": "In our tests of r²SCAN on semiconductors and insulators without moments, the bulk modulus was typically 6% from the measured one (167 crystals), and the shear modulus 4%, mostly too high (57)."}, "notes": ["The constants are the independent ones, in Voigt's notation, with x along a and y in the plane of a and b.", "The first three moduli are a polycrystal's, as Hill's means of Reuss's and Voigt's bounds, and they give the sound speeds and the Debye temperature. The hydrostatic bulk modulus is a single crystal's, in the limit of zero pressure. The minimum conductivity is Cahill's estimate of what vibrations alone would carry in the same solid fully disordered, at high temperature, and isn't the crystal's.", "An elastically stable crystal can still have unstable vibrations.", "The values leave out spin–orbit coupling.", "The remaining notes are on the crystal's structure and ground state.", "The gap of an oxide of Zn, Cd, In or tetravalent Sn in r²SCAN is often half the real one."], "values": {"bulk_modulus_GPa": 75.1, "shear_modulus_GPa": 35.0, "young_modulus_GPa": 90.8, "poisson_ratio": 0.3, "elastically_stable": true, "elastic_constants_GPa": {"C11": 88.7, "C12": 37.5, "C13": 52.6, "C22": 111, "C23": 72.9, "C33": 220, "C44": 37.2, "C55": 27.3, "C66": 32.3}, "density_g_per_cm3": 6.68, "hydrostatic_bulk_modulus_GPa": 67.4, "bulk_modulus_bounds_GPa": [67.4, 82.9], "shear_modulus_bounds_GPa": [33.5, 36.5], "universal_anisotropy_index": 0.68, "bulk_over_shear_modulus": 2.15, "young_moduli_along_x_y_z_GPa": [71.5, 81.3, 162], "linear_compressibilities_along_x_y_z_per_TPa": [8.48, 5.76, 0.61], "longitudinal_sound_speed_km_per_s": 4.27, "transverse_sound_speed_km_per_s": 2.29, "mean_sound_speed_km_per_s": 2.56, "debye_temperature_K": 336, "minimum_lattice_thermal_conductivity_W_per_m_K": 0.96}, "structure": {"cell": {"a": 7.713, "b": 6.267, "c": 8.679}, "sites": [["Hg", "4c", 0.1075, 0.25, 0.3302], ["Zn", "4a", 0, 0, 0], ["H", "4c", 0.2583, 0.25, 0.0519], ["As", "4c", 0.15, 0.25, 0.6858], ["O", "4c", 0.1386, 0.25, 0.0874], ["O", "4c", 0.3351, 0.25, 0.5788], ["O", "4c", 0.4888, 0.25, 0.9517], ["O", "8d", 0.136, 0.024, 0.7913]], "relaxed_in": "r²SCAN", "starting_structure": "a measured one from the Crystallography Open Database"}, "ground_state": {"method": "r²SCAN", "program": "dft", "energy_above_hull_meV_per_atom": 0, "magnetic_order": "none"}, "run_times": {"this_property": ["r²SCAN relaxation in a fixed cell for the elastic constants, 7 runs (36 atoms, 48 k-points): from 23 s (6 steps) to 77 s (7 steps) on 16 vCPUs, summing to 6.2 min."]}}